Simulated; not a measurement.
{"formula": "RbAgFe2Br8", "space_group": "P-3", "property": "electric field gradients and quadrupole couplings", "method": {"name": "r²SCAN+U+rVV10 (U = 2.5 eV on Fe)", "program": "dft", "known_error": "In our tests on 74 crystals, none a known magnet or with a U, 83 quadrupole couplings lay typically 10% from the measured ones, but small ones can be far off, and in four salts with nearly degenerate d orbitals Fe's Mössbauer splittings were mostly 1.6 to 3 times too large."}, "notes": ["The gradients are for atoms at rest. Vzz is the tensor's principal value of largest size. A coupling is the size of eQVzz/h, for the isotope's tabulated quadrupole moment Q (Stone, IAEA, INDC(NDS)-0833, 2021). A site's number counts its element's sites in the structure's order.", "The gradients are those of the magnetic state, whose order, uneven filling of the orbitals or slight distortion can give a site a gradient or an asymmetry that the structure's symmetry forbids. Where it makes a site's atoms differ, the largest is given. An NQR line leaves out the hyperfine field of that order, which would split it.", "The remaining notes are on the crystal's structure and ground state.", "In our tests on five chlorides and bromides, the gap in r²SCAN with a U was up to 1.5 eV too narrow.", "r²SCAN+U+rVV10 can choose the wrong magnetic order, or give one to a crystal that really has none."], "caution": "Some of these results are doubtful; see the notes after them.", "values": {"sites": {"Rb": {"Vzz_1e21_V_per_m2": 0.008, "asymmetry": 0.82, "isotope": "87Rb", "quadrupole_coupling_size_MHz": 0.026, "highest_NQR_line_MHz": 0.014}, "Ag": {"Vzz_1e21_V_per_m2": -0.88, "asymmetry": 0.14}, "Fe": {"Vzz_1e21_V_per_m2": 0.52, "asymmetry": 0.12}, "Br1": {"Vzz_1e21_V_per_m2": 21.0, "asymmetry": 0.0, "Vzz_axis": "along c (towards a neighbouring Fe)", "isotope": "79Br", "quadrupole_coupling_size_MHz": 156, "highest_NQR_line_MHz": 78.2}, "Br2": {"Vzz_1e21_V_per_m2": 21.2, "asymmetry": 0.33, "Vzz_axis": "towards a neighbouring Fe", "isotope": "79Br", "quadrupole_coupling_size_MHz": 159, "highest_NQR_line_MHz": 80.7}}}, "structure": {"cell": {"a": 6.692, "c": 9.559}, "sites": [["Rb", "1a", 0, 0, 0], ["Ag", "1b", 0, 0, 0.5], ["Fe", "2d", "1/3", "2/3", 0.2506], ["Br", "2d", "1/3", "2/3", 0.0049], ["Br", "6g", -0.0065, 0.3327, 0.323]], "relaxed_in": "r²SCAN+U+rVV10 (U = 2.5 eV on Fe)", "starting_structure": "a calculated one from the Alexandria database"}, "ground_state": {"method": "r²SCAN+U+rVV10", "program": "dft", "energy_above_hull_meV_per_atom": 9, "magnetic_order": "antiferromagnetic"}, "notes_on_the_results": {"notes": ["By Löwdin's projections, Br1's p orbital along the axis of Vzz holds 1.71 electrons, and the two across it 1.90 each on average; Br2's p orbital along the axis of Vzz holds 1.72 electrons, and the two across it 1.89 each on average. These counts move charge from anions to cations, so they compare only between sites with like neighbours, and to about 0.03 electron. In our tests an imbalance of under 0.2 electron followed the gradient poorly.", "Where the asymmetry is near 1, Vzz's sign and axis say little."]}, "run_times": {"this_property": ["r²SCAN+U+rVV10 single point with electric field gradients (24 atoms, 72 k-points, spin-polarised): 85 s on 16 vCPUs (Intel Xeon).", "r²SCAN+U+rVV10 single point (24 atoms, 72 k-points, spin-polarised): 50 s on 16 vCPUs (AMD EPYC).", "Together these used 36 vCPU-minutes."]}}